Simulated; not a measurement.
{"formula": "Na4Pt3O8", "space_group": "R-3m", "property": "refractive index and optical absorption", "method": {"name": "r²SCAN by independent particles, moved to HSE06's gap, without excitons, local fields, phonons or spin–orbit coupling", "program": "dft", "known_error": "In our tests on 54 crystals with direct gaps over 1.2 eV, it missed the refractive index measured below the gap by 3% on average, while Abbe numbers were about a quarter too high, and absorption near the edge was often only half the measured."}, "notes": ["If this gap lies between the filled and the empty d levels of Pt, excitations within that shell can absorb light far below it.", "The onsets share the error of HSE06's gap. We have no test on such crystals, and in our tests on nine compounds of Pd, Pt or Ir without moments, none an oxide, fluoride or chloride, HSE06 missed the measured gap by 0.3 eV on average, either way.", "Coordinates of k are in the reciprocal axes of the conventional cell.", "The remaining notes are on the crystal's structure and ground state.", "In our tests on compounds of Rh, Ir, Pd, Pt or Au with oxygen or a halogen, the gap in r²SCAN was typically 30 to 50% narrower than HSE06's, which may itself be too wide."], "caution": "Some of these results are doubtful; see the notes after them.", "structure": {"cell": {"a": 6.211, "c": 16.969}, "sites": [["Na", "3a", 0, 0, 0], ["Na", "3b", 0, 0, 0.5], ["Na", "6c", 0, 0, 0.3544], ["Pt", "9d", 0.5, 0, 0.5], ["O", "6c", 0, 0, 0.2224], ["O", "18h", 0.1523, 0.8477, 0.1012]], "relaxed_in": "r²SCAN", "starting_structure": "a calculated one from the Alexandria database"}, "values": {"refractive_index_at_long_wavelengths": 2.13, "electronic_permittivity": 4.55, "refractive_index_at_589_nm": 2.22, "refractive_index_at_589_nm_by_polarisation": {"across c": 2.3, "along c": 2.04}, "birefringence_at_long_wavelengths": 0.232, "birefringence_at_589_nm": 0.262, "abbe_number": 18, "onset_of_direct_absorption_at_1_per_μm_eV": 2.94, "onset_above_band_gap_eV": 0.09, "onset_of_direct_absorption_at_10_per_μm_eV": 4.19, "direct_absorption_at_589_nm_per_μm": 0, "efficiency_of_an_ideal_solar_cell_0.5_μm_thick_by_direct_absorption_percent": 4.2}, "ground_state": {"method": "r²SCAN", "program": "dft", "energy_above_hull_meV_per_atom": 42, "magnetic_order": "none"}, "notes_on_the_results": {"notes": ["Every transition is moved up by 1.44 eV, which makes the least direct gap 2.86 eV, as in HSE06. That is also its band gap, to within 0.02 eV.", "The transition across r²SCAN's least direct gap, at a point near k = (0, 0.41, 1.03), is weak: its Kane energy 2|p|²/m is 0.01 eV, as a mean over polarisations (0.02 across c and 0.01 along c). The first transition at that point whose mean Kane energy is 1 eV or more lies 2.99 eV higher.", "Some polarisation reaches 1 per μm at 2.92 eV, and at 3.05 eV all of them do, a spread of 0.13 eV. By axis, it is first reached at 2.92 eV across c and 3.05 eV along c. In between, the strongest absorption falls back to 1.9 per μm, at 3.05 eV.", "Up to 10 eV, the mean ε₂, smoothed by 0.1 eV, has peaks of 7.9 at 5.9 eV, 7.6 at 6.7 eV and 7.3 at 7.2 eV.", "Sunlight (AM1.5G) offers 2.7 mA/cm² above the band gap of 2.85 eV, of which a film 500 nm thick on a mirror, with no reflection at its front, absorbs 1.8. With only the radiative loss of a perfect absorber with that gap, a film's efficiency would be 4.2%. That is as uncertain as the absorption near the edge.", "The shift exceeds the gap that it corrects, so the strength of the absorption near the edge is uncertain. If p, d or f levels of Pt form a band edge, spin–orbit coupling mixes them, which can brighten a weak or forbidden transition, though not one that parity forbids, and can shrink the spread between polarisations.", "Spin–orbit coupling, which is left out, widens the least direct gap by 0.07 eV, and may move the onsets by as much."]}, "run_times": {"this_property": ["HSE06 single point with band energies (15 atoms, 108 k-points, bands at 3 k-points): 28 s on 16 vCPUs (AMD EPYC).", "r²SCAN single point with independent-particle optics (15 atoms, 108 k-points, 127 bands, k·p interpolation between the k-points): 34 s on 4 vCPUs (AMD EPYC).", "r²SCAN single point with independent-particle optics (15 atoms, 108 k-points, 1 k-point for the optics, 35 empty bands): 20 s on 4 vCPUs (Intel Xeon).", "Together these used 11 vCPU-minutes."]}}